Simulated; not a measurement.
{"formula": "Sr2Zn4InGe3", "space_group": "P-4m2", "property": "electric field gradients and quadrupole couplings", "method": {"name": "r²SCAN", "program": "dft", "known_error": "In our tests on 74 crystals, 83 quadrupole couplings of various elements lay typically 10% from the measured ones, and within 25% four times in five, though small ones can be far off."}, "notes": ["The gradients are for atoms at rest. Vzz is the tensor's principal value of largest size. A coupling is the size of eQVzz/h, for the isotope's tabulated quadrupole moment Q (Stone, IAEA, INDC(NDS)-0833, 2021). A site's number counts its element's sites in the structure's order.", "Spin–orbit coupling is left out, which can move the gradients at and beside In. In our tests it moved some heavy elements' by next to nothing, and Bi's in Bi₂Se₃ by over half."], "caution": "Some of these results are doubtful; see the notes after them.", "structure": {"cell": {"a": 4.375, "c": 10.95}, "sites": [["Sr", "2g", 0, 0.5, 0.2384], ["Zn", "1a", 0, 0, 0], ["Zn", "1b", 0.5, 0.5, 0], ["Zn", "2g", 0, 0.5, 0.6446], ["In", "1c", 0.5, 0.5, 0.5], ["Ge", "1d", 0, 0, 0.5], ["Ge", "2g", 0, 0.5, 0.8706]], "relaxed_in": "r²SCAN", "starting_structure": "a calculated one from the Alexandria database"}, "values": {"sites": {"Sr": {"Vzz_1e21_V_per_m2": 2.59, "asymmetry": 0.52, "isotope": "87Sr", "quadrupole_coupling_size_MHz": 19.1, "highest_NQR_line_MHz": 3.12}, "Zn1": {"Vzz_1e21_V_per_m2": -2.1, "asymmetry": 0.0, "isotope": "67Zn", "quadrupole_coupling_size_MHz": 6.21, "highest_NQR_line_MHz": 1.86}, "Zn2": {"Vzz_1e21_V_per_m2": -2.44, "asymmetry": 0.0, "isotope": "67Zn", "quadrupole_coupling_size_MHz": 7.18, "highest_NQR_line_MHz": 2.16}, "Zn3": {"Vzz_1e21_V_per_m2": -2.86, "asymmetry": 0.94, "isotope": "67Zn", "quadrupole_coupling_size_MHz": 8.44, "highest_NQR_line_MHz": 2.26}, "In": {"Vzz_1e21_V_per_m2": -16.7, "asymmetry": 0.0, "Vzz_axis": "along c", "isotope": "115In", "quadrupole_coupling_size_MHz": 312, "highest_NQR_line_MHz": 52.1}, "Ge1": {"Vzz_1e21_V_per_m2": -9.19, "asymmetry": 0.0, "isotope": "73Ge", "quadrupole_coupling_size_MHz": 43.5, "highest_NQR_line_MHz": 7.26}, "Ge2": {"Vzz_1e21_V_per_m2": 1.07, "asymmetry": 0.23, "isotope": "73Ge", "quadrupole_coupling_size_MHz": 5.05, "highest_NQR_line_MHz": 0.839}}}, "ground_state": {"method": "r²SCAN", "program": "dft", "energy_above_hull_meV_per_atom": 2, "magnetic_order": "none"}, "notes_on_the_results": {"notes": ["By Löwdin's projections, In's p orbital along the axis of Vzz holds 1.10 electrons, and the two across it 0.71 each on average. These counts move charge from anions to cations, so they compare only between sites with like neighbours, and to about 0.03 electron. In our tests such counts followed large changes of a gradient, but not always those of about 10%.", "At Sr, Zn1, Zn2, Zn3, Ge1 and Ge2, a coarser mesh of k-points may change the gradient by up to a quarter, or by 0.04 × 10²¹ V/m² where it is small.", "Where the asymmetry is near 1, Vzz's sign and axis say little."]}, "run_times": {"this_property": ["r²SCAN single point with electric field gradients, 2 runs (10 atoms): 15 s (968 k-points) and 26 s (1,960 k-points) on 16 vCPUs (AMD EPYC).", "r²SCAN single point (10 atoms, 432 k-points): 50 s on 4 vCPUs (AMD EPYC).", "Together these used 14 vCPU-minutes."]}}